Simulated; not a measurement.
{"formula": "Ca3Rh4Sb4", "space_group": "Immm", "property": "Mössbauer parameters", "of": {"nucleus": "121Sb"}, "method": {"name": "r²SCAN", "program": "dft", "known_error": "In our tests its isomer shifts missed 16 measured ones by 0.5 mm/s on average, and its quadrupole couplings missed 83 measured ones of various elements, three of them Sb's, by 10% in the median."}, "notes": ["The parameters are for atoms at rest. Velocities are for the γ ray of 37.13 keV. The coupling is eQVzz, for the ground level's tabulated quadrupole moment Q of −543 mb (Stone, IAEA, INDC(NDS)-0833, 2021). A site's number counts its element's sites in the structure's order.", "The isomer shift is against InSb, from the density at the nucleus by a straight line that is fitted to the measured shifts of 16 sites. In our tests that line put InSb itself at +0.47 mm/s, and not at zero. How well it ranks similar crystals hasn't been tested.", "Spin–orbit coupling is left out, which can move the gradients at and beside Sb. In our tests it moved some heavy elements' by next to nothing, and Bi's in Bi₂Se₃ by over half."], "values": {"sites": {"Sb1": {"isomer_shift_mm_per_s": 0.93, "quadrupole_coupling_mm_per_s": -9.79, "Vzz_1e21_V_per_m2": 22.3, "asymmetry": 0.64, "Vzz_axis": "along b (towards a neighbouring Sb)"}, "Sb2": {"isomer_shift_mm_per_s": 2.13, "quadrupole_coupling_mm_per_s": -1.55, "Vzz_1e21_V_per_m2": 3.53, "asymmetry": 0.58, "Vzz_axis": "along c"}}, "mean_isomer_shift_mm_per_s": 1.53}, "structure": {"cell": {"a": 4.367, "b": 7.421, "c": 14.263}, "sites": [["Ca", "2a", 0, 0, 0], ["Ca", "4j", 0.5, 0, 0.374], ["Rh", "8l", 0, 0.3027, 0.3215], ["Sb", "4h", 0, 0.2003, 0.5], ["Sb", "4i", 0, 0, 0.2202]], "relaxed_in": "r²SCAN", "starting_structure": "a calculated one from the Alexandria database"}, "ground_state": {"method": "r²SCAN", "program": "dft", "energy_above_hull_meV_per_atom": 65, "magnetic_order": "none"}, "notes_on_the_results": {"notes": ["By Löwdin's projections, Sb1's valence shell holds 1.54 s and 3.67 p electrons, of which the p orbital along the axis of Vzz holds 1.07 electrons, and the two across it 1.30 each on average; Sb2's valence shell holds 1.50 s and 3.46 p electrons, of which the p orbital along the axis of Vzz holds 1.16 electrons, and the two across it 1.15 each on average. These counts move charge from anions to cations, so they compare only between sites with like neighbours, and to about 0.03 electron. In our tests such counts followed large changes of a gradient, but not always those of about 10%. In a few test crystals an s electron was worth about −19 mm/s of shift, and a p electron +1."]}, "run_times": {"this_property": ["r²SCAN single point with electric field gradients, 2 runs (11 atoms): 10 s (432 k-points) and 16 s (960 k-points) on 16 vCPUs (AMD EPYC).", "r²SCAN single point (11 atoms, 432 k-points): 14 s on 16 vCPUs (AMD EPYC).", "Together these used 11 vCPU-minutes."]}}